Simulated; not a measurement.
{"material": "Ge/Si₀.₃₁₂₅Ge₀.₆₈₇₅ on Si₀.₂₅Ge₀.₇₅(001)", "family": "junctions of silicon, germanium and tin", "design": {"substrate": "Si0.25Ge0.75", "face": "001", "first": "Ge", "second": "Si0.3125Ge0.6875"}, "junction": "Ge/Si₀.₃₁₂₅Ge₀.₆₈₇₅ on Si₀.₂₅Ge₀.₇₅(001)", "substrate": "Si0.25Ge0.75", "face": "001", "method": "VASP. Each layer is strained to the substrate's lattice and relaxed in r²SCAN+rVV10. Its band edges are HSE06's, plus the shift that spin–orbit coupling gives the valence edge in r²SCAN. A superlattice of the two, relaxed in r²SCAN, lines them up. An alloy's conduction edge is the centre of its lowest unfolded valley. Its valence edge comes from the centre of its cell's three top levels, split again by the standard three-band formula, with its parents' calculated splitting under this strain and the cell's own strength of spin–orbit coupling.", "check_against_measurements": {"summary": "Against 19 measured junctions on (001), the barrier for holes missed by 0.10 eV on average, which passed narrowly. Most were measured by only one laboratory each, 17 have pure silicon as one side, and only three differ in tin, by up to 10%. The four barriers for electrons all join silicon to alloys with at most 35% germanium, so those in germanium-rich or tin alloys are unchecked, as are junctions of germanium with its tin alloys, the (110) face and the gaps.", "properties": {"barrier for holes": {"bar": "met", "least_change_taken_as_resolved": "0.2 eV"}, "barrier for electrons": {"bar": "missed, with only four measured junctions against the six needed, though those were 0.05 eV off on average", "least_change_taken_as_resolved": "0.2 eV"}}}, "limits": "The atoms are at rest and the interfaces abrupt. Each layer is taken as coherent and uniform, whether or not it could be grown so. This method's gaps are mostly too small, by up to about 0.3 eV in cubic III–V compounds, 0.5 in cubic II–VI ones and 0.9 in ZnO, so it can close a narrow gap that is really open. Against the centre of the top levels in cells of 256 atoms, in r²SCAN without spin–orbit coupling, an alloy's valence edge was mostly within 0.04 eV, but up to 0.12 too low in alloys of very unlike anions, whose highest, partly localised level lay up to 0.18 above it. The small cell also mixes the valleys, so the conduction edge can lie 0.3 eV above the cell's lowest level, and is then uncertain by about 0.1.", "definition": "A barrier is the step in energy that a carrier meets in passing from the first layer into the second, as the mean of the superlattice's two interfaces. For electrons it is the second layer's conduction edge less the first's, and for holes the first layer's valence edge less the second's.", "barriers_eV": {"HSE06": {"electrons": -0.102, "holes": 0.266}, "HSE06 with spin–orbit coupling": {"electrons": -0.102, "holes": 0.299}}, "alignment_as_calculated": "of type II, with electrons in the second layer and holes in the first, whose edges lie 0.60 eV apart, though its smaller barrier is near enough to zero for the method's error to change the type", "first_layer": {"material": "Ge", "cell": "four atoms", "unstrained_a_by_Vegards_law_A": 5.65, "mean_strain_in_plane_percent": -0.96, "strain_along_growth_axis_percent": 0.76, "mean_tensile_stress_in_plane_GPa": -1.5, "mean_bond_lengths_A": {"Ge–Ge": 2.437}, "band_gap_eV": {"HSE06": 0.8, "HSE06 with spin–orbit coupling": 0.704}, "HSE06_valleys_above_conduction_edge_eV": {"L": [0.0, 0.0, 0.0, 0.0], "Δ": [0.13, 0.13, 0.3], "Γ": [0.17], "X": [0.34, 0.34, 0.48]}, "r2SCAN_splitting_of_top_two_valence_bands_eV": 0.078, "structure_before_relaxing": {"cell_A": [[3.957, 0.0, 0.0], [0.0, 3.957, 0.0], [0.0, 0.0, 5.701]], "symbols": ["Ge", "Ge", "Ge", "Ge"], "positions_A": [[0.0, 0.0, 0.713], [1.978, 0.0, 2.138], [1.978, 1.978, 3.563], [0.0, 1.978, 4.989]]}, "structure_after_relaxing": {"cell_A": [[3.957, 0.0, 0.0], [0.0, 3.957, 0.0], [0.0, 0.0, 5.693]], "symbols": ["Ge", "Ge", "Ge", "Ge"], "positions_A": [[0.0, -0.0, 0.712], [1.978, 0.0, 2.135], [1.978, 1.978, 3.558], [-0.0, 1.978, 4.981]]}}, "second_layer": {"material": "Si0.3125Ge0.6875", "cell": "one special quasirandom structure of 32 atoms", "unstrained_a_by_Vegards_law_A": 5.582, "mean_strain_in_plane_percent": 0.25, "strain_along_growth_axis_percent": -0.38, "mean_tensile_stress_in_plane_GPa": 0.6, "mean_bond_lengths_A": {"Ge–Ge": 2.442, "Si–Ge": 2.404, "Si–Si": 2.367}, "band_gap_eV": {"HSE06": 0.964, "HSE06 with spin–orbit coupling": 0.902}, "HSE06_valleys_above_conduction_edge_eV": {"Δ": [0.09, 0.09, 0.0], "X": [0.19, 0.19, 0.09], "L": [0.2, 0.21, 0.21, 0.21], "Γ": [0.89]}, "splitting_of_top_two_valence_bands_from_its_parents_under_this_strain_eV": 0.023, "small_cells_own_highest_level_above_the_valence_edge_eV": 0.001, "structure_before_relaxing": {"cell_A": [[7.914, 0.0, 0.0], [0.0, 7.914, 0.0], [0.0, 0.0, 11.138]], "symbols": ["Si", "Si", "Ge", "Ge", "Si", "Ge", "Si", "Si", "Si", "Ge", "Ge", "Ge", "Ge", "Ge", "Si", "Ge", "Ge", "Ge", "Ge", "Si", "Ge", "Ge", "Ge", "Ge", "Ge", "Ge", "Ge", "Ge", "Ge", "Ge", "Si", "Si"], "positions_A": [[0.0, 0.0, 0.696], [1.978, 0.0, 2.088], [1.978, 1.978, 3.481], [0.0, 1.978, 4.873], [0.0, 0.0, 6.265], [1.978, 0.0, 7.657], [1.978, 1.978, 9.049], [0.0, 1.978, 10.442], [0.0, 3.957, 0.696], [1.978, 3.957, 2.088], [1.978, 5.935, 3.481], [0.0, 5.935, 4.873], [0.0, 3.957, 6.265], [1.978, 3.957, 7.657], [1.978, 5.935, 9.049], [0.0, 5.935, 10.442], [3.957, 0.0, 0.696], [5.935, 0.0, 2.088], [5.935, 1.978, 3.481], [3.957, 1.978, 4.873], [3.957, 0.0, 6.265], [5.935, 0.0, 7.657], [5.935, 1.978, 9.049], [3.957, 1.978, 10.442], [3.957, 3.957, 0.696], [5.935, 3.957, 2.088], [5.935, 5.935, 3.481], [3.957, 5.935, 4.873], [3.957, 3.957, 6.265], [5.935, 3.957, 7.657], [5.935, 5.935, 9.049], [3.957, 5.935, 10.442]]}, "structure_after_relaxing": {"cell_A": [[7.914, 0.0, 0.0], [0.0, 7.914, 0.0], [0.0, 0.0, 11.121]], "symbols": ["Si", "Si", "Ge", "Ge", "Si", "Ge", "Si", "Si", "Si", "Ge", "Ge", "Ge", "Ge", "Ge", "Si", "Ge", "Ge", "Ge", "Ge", "Si", "Ge", "Ge", "Ge", "Ge", "Ge", "Ge", "Ge", "Ge", "Ge", "Ge", "Si", "Si"], "positions_A": [[0.03, 0.025, 0.684], [1.957, 0.001, 2.053], [1.997, 1.948, 3.464], [0.004, 1.949, 4.895], [0.004, -0.007, 6.28], [1.951, 0.003, 7.679], [1.944, 1.974, 9.062], [0.03, 1.975, 10.452], [0.006, 3.932, 0.664], [1.952, 3.956, 2.058], [1.962, 5.966, 3.44], [0.009, 5.967, 4.888], [0.008, 3.966, 6.275], [1.978, 3.954, 7.702], [1.996, 5.939, 9.056], [0.005, 5.939, 10.432], [3.927, -0.03, 0.678], [5.959, 0.006, 2.047], [5.916, 1.974, 3.487], [3.952, 1.974, 4.86], [3.952, 0.026, 6.257], [5.961, -0.024, 7.656], [5.972, 1.97, 9.068], [3.928, 1.969, 10.404], [3.953, 3.986, 0.656], [5.963, 3.951, 2.052], [5.952, 5.94, 3.463], [3.948, 5.94, 4.851], [3.947, 3.931, 6.25], [5.933, 3.98, 7.678], [5.918, 5.944, 9.061], [3.953, 5.944, 10.384]]}}, "superlattice_before_relaxing": {"cell_A": [[7.914, 0.0, 0.0], [0.0, 7.914, 0.0], [0.0, 0.0, 33.76]], "symbols": ["Ge", "Ge", "Ge", "Ge", "Ge", "Ge", "Ge", "Ge", "Ge", "Ge", "Ge", "Ge", "Ge", "Ge", "Ge", "Ge", "Ge", "Ge", "Ge", "Ge", "Ge", "Ge", "Ge", "Ge", "Ge", "Ge", "Ge", "Ge", "Ge", "Ge", "Ge", "Ge", "Ge", "Ge", "Ge", "Ge", "Ge", "Ge", "Ge", "Ge", "Ge", "Ge", "Ge", "Ge", "Ge", "Ge", "Ge", "Ge", "Si", "Si", "Ge", "Ge", "Si", "Ge", "Si", "Si", "Si", "Ge", "Ge", "Ge", "Ge", "Ge", "Si", "Ge", "Ge", "Ge", "Ge", "Si", "Ge", "Ge", "Ge", "Ge", "Ge", "Ge", "Ge", "Ge", "Ge", "Ge", "Si", "Si", "Si", "Si", "Ge", "Ge", "Si", "Ge", "Ge", "Ge", "Ge", "Ge", "Ge", "Si", "Ge", "Ge", "Ge", "Ge"], "positions_A": [[0.0, 0.0, 0.712], [1.978, 0.0, 2.135], [1.978, 1.978, 3.558], [0.0, 1.978, 4.981], [0.0, 0.0, 6.404], [1.978, 0.0, 7.828], [1.978, 1.978, 9.251], [0.0, 1.978, 10.674], [0.0, 0.0, 12.097], [1.978, 0.0, 13.52], [1.978, 1.978, 14.944], [0.0, 1.978, 16.367], [0.0, 3.957, 0.712], [1.978, 3.957, 2.135], [1.978, 5.935, 3.558], [0.0, 5.935, 4.981], [0.0, 3.957, 6.404], [1.978, 3.957, 7.828], [1.978, 5.935, 9.251], [0.0, 5.935, 10.674], [0.0, 3.957, 12.097], [1.978, 3.957, 13.52], [1.978, 5.935, 14.944], [0.0, 5.935, 16.367], [3.957, 0.0, 0.712], [5.935, 0.0, 2.135], [5.935, 1.978, 3.558], [3.957, 1.978, 4.981], [3.957, 0.0, 6.404], [5.935, 0.0, 7.828], [5.935, 1.978, 9.251], [3.957, 1.978, 10.674], [3.957, 0.0, 12.097], [5.935, 0.0, 13.52], [5.935, 1.978, 14.944], [3.957, 1.978, 16.367], [3.957, 3.957, 0.712], [5.935, 3.957, 2.135], [5.935, 5.935, 3.558], [3.957, 5.935, 4.981], [3.957, 3.957, 6.404], [5.935, 3.957, 7.828], [5.935, 5.935, 9.251], [3.957, 5.935, 10.674], [3.957, 3.957, 12.097], [5.935, 3.957, 13.52], [5.935, 5.935, 14.944], [3.957, 5.935, 16.367], [0.03, 0.025, 17.763], [1.957, 0.001, 19.131], [1.997, 1.948, 20.543], [0.004, 1.949, 21.973], [0.004, 7.907, 23.359], [1.951, 0.003, 24.758], [1.944, 1.974, 26.14], [0.03, 1.975, 27.531], [0.006, 3.932, 17.742], [1.952, 3.956, 19.137], [1.962, 5.966, 20.518], [0.009, 5.967, 21.967], [0.008, 3.966, 23.354], [1.978, 3.954, 24.781], [1.996, 5.939, 26.134], [0.005, 5.939, 27.511], [3.927, 7.884, 17.757], [5.959, 0.006, 19.126], [5.916, 1.974, 20.566], [3.952, 1.974, 21.939], [3.952, 0.026, 23.335], [5.961, 7.89, 24.735], [5.972, 1.97, 26.146], [3.928, 1.969, 27.482], [3.953, 3.986, 17.734], [5.963, 3.951, 19.131], [5.952, 5.94, 20.541], [3.948, 5.94, 21.929], [3.947, 3.931, 23.329], [5.933, 3.98, 24.756], [5.918, 5.944, 26.14], [3.953, 5.944, 27.462], [0.03, 0.025, 28.884], [1.957, 0.001, 30.252], [1.997, 1.948, 31.664], [0.004, 1.949, 33.094], [0.006, 3.932, 28.863], [1.952, 3.956, 30.258], [1.962, 5.966, 31.639], [0.009, 5.967, 33.088], [3.927, 7.884, 28.878], [5.959, 0.006, 30.247], [5.916, 1.974, 31.687], [3.952, 1.974, 33.06], [3.953, 3.986, 28.855], [5.963, 3.951, 30.252], [5.952, 5.94, 31.662], [3.948, 5.94, 33.051]]}, "superlattice_after_relaxing": {"cell_A": [[7.914, 0.0, 0.0], [0.0, 7.914, 0.0], [0.0, 0.0, 33.76]], "symbols": ["Ge", "Ge", "Ge", "Ge", "Ge", "Ge", "Ge", "Ge", "Ge", "Ge", "Ge", "Ge", "Ge", "Ge", "Ge", "Ge", "Ge", "Ge", "Ge", "Ge", "Ge", "Ge", "Ge", "Ge", "Ge", "Ge", "Ge", "Ge", "Ge", "Ge", "Ge", "Ge", "Ge", "Ge", "Ge", "Ge", "Ge", "Ge", "Ge", "Ge", "Ge", "Ge", "Ge", "Ge", "Ge", "Ge", "Ge", "Ge", "Si", "Si", "Ge", "Ge", "Si", "Ge", "Si", "Si", "Si", "Ge", "Ge", "Ge", "Ge", "Ge", "Si", "Ge", "Ge", "Ge", "Ge", "Si", "Ge", "Ge", "Ge", "Ge", "Ge", "Ge", "Ge", "Ge", "Ge", "Ge", "Si", "Si", "Si", "Si", "Ge", "Ge", "Si", "Ge", "Ge", "Ge", "Ge", "Ge", "Ge", "Si", "Ge", "Ge", "Ge", "Ge"], "positions_A": [[-0.0, 0.004, 0.737], [1.989, 0.005, 2.141], [1.982, 1.98, 3.564], [-0.0, 1.979, 4.981], [-0.001, -0.002, 6.402], [1.978, -0.001, 7.827], [1.979, 1.979, 9.25], [-0.001, 1.979, 10.671], [0.0, -0.001, 12.09], [1.973, -0.0, 13.515], [1.971, 1.979, 14.933], [0.005, 1.974, 16.382], [0.005, 3.953, 0.725], [1.986, 3.952, 2.137], [1.984, 5.934, 3.556], [-0.0, 5.935, 4.975], [-0.0, 3.958, 6.403], [1.978, 3.957, 7.827], [1.979, 5.935, 9.251], [-0.001, 5.935, 10.67], [-0.001, 3.958, 12.092], [1.973, 3.957, 13.515], [1.965, 5.935, 14.936], [0.005, 5.939, 16.396], [3.957, 0.024, 0.697], [5.925, 0.004, 2.141], [5.932, 1.981, 3.562], [3.957, 1.979, 4.987], [3.958, -0.001, 6.406], [5.936, -0.001, 7.827], [5.935, 1.978, 9.249], [3.958, 1.979, 10.675], [3.957, -0.0, 12.099], [5.941, -0.0, 13.516], [5.944, 1.973, 14.942], [3.953, 1.976, 16.341], [3.951, 3.933, 0.689], [5.927, 3.952, 2.128], [5.93, 5.933, 3.554], [3.957, 5.935, 4.983], [3.957, 3.957, 6.406], [5.936, 3.957, 7.827], [5.935, 5.935, 9.249], [3.958, 5.935, 10.675], [3.959, 3.957, 12.101], [5.941, 3.957, 13.524], [5.95, 5.941, 14.945], [3.953, 5.939, 16.339], [0.026, 0.01, 17.77], [1.953, 0.009, 19.132], [1.994, 1.947, 20.553], [0.004, 1.948, 21.984], [0.005, 7.906, 23.365], [1.951, 0.003, 24.763], [1.942, 1.974, 26.143], [0.032, 1.974, 27.532], [0.0, 3.947, 17.75], [1.946, 3.949, 19.142], [1.963, 5.968, 20.516], [0.011, 5.968, 21.97], [0.01, 3.967, 23.36], [1.979, 3.954, 24.787], [1.996, 5.94, 26.136], [0.006, 5.939, 27.509], [3.93, 7.914, 17.767], [5.962, 0.007, 19.136], [5.919, 1.973, 20.577], [3.951, 1.974, 21.944], [3.951, 0.028, 23.34], [5.961, 7.889, 24.738], [5.974, 1.969, 26.148], [3.926, 1.968, 27.48], [3.956, 3.957, 17.754], [5.968, 3.95, 19.145], [5.95, 5.941, 20.55], [3.946, 5.941, 21.935], [3.946, 3.93, 23.333], [5.933, 3.981, 24.761], [5.919, 5.944, 26.142], [3.953, 5.946, 27.457], [0.031, 0.024, 28.882], [1.956, -0.0, 30.25], [2.005, 1.951, 31.654], [0.004, 1.973, 33.066], [0.006, 3.932, 28.858], [1.954, 3.956, 30.248], [1.964, 5.962, 31.637], [0.004, 5.941, 33.08], [3.926, 7.882, 28.875], [5.96, 0.006, 30.241], [5.908, 1.978, 31.677], [3.951, 1.974, 33.059], [3.953, 3.988, 28.844], [5.961, 3.951, 30.239], [5.95, 5.936, 31.651], [3.953, 5.94, 33.049]]}, "run_times": ["r²SCAN+rVV10 relaxation of a strained layer in VASP, 2 runs (4 to 32 atoms): 183 to 1,520 s each on 16 vCPUs (Intel Xeon).", "r²SCAN and HSE06 levels of a strained layer in VASP, 2 runs (4 to 32 atoms): 183 to 3,483 s each on 16 vCPUs (AMD EPYC, Intel Xeon).", "r²SCAN levels of a strained layer, without and with spin–orbit coupling, in VASP, 2 runs (4 to 32 atoms): 90 to 913 s each on 16 vCPUs (AMD EPYC, Intel Xeon).", "r²SCAN relaxation of the superlattice in VASP (96 atoms): 1,058 s on 60 vCPUs (AMD EPYC)."]}